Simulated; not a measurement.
{"formula": "Ag2InTeSe4", "space_group": "I-4m2", "property": "Bader charges", "method": {"name": "r²SCAN, with Bader's analysis of the density", "program": "our DFT code", "known_error": "In our tests on over 100 crystals, our DFT code's and VASP's mean charges of an element differed by 0.01 e in the median, and by about 0.3 e at most, in perchlorates, where our DFT code's match a calculation with all the electrons."}, "notes": ["Sites are numbered by element in the order of the structure's list, and are given only where an element's atoms differ by 0.05 e or more.", "A Bader charge is not an oxidation state: in a salt it's usually smaller, and in an alloy it also counts how the atoms share the space.", "Our own script averages the atoms' charges, and gives any maximum of the density on a bond between two like atoms of a non-metal or metalloid to those atoms.", "Electrons between the atoms, as in an electride, count as an atom's unless the density has a maximum there.", "The values leave out spin–orbit coupling."], "values": {"mean_charges_e": {"Ag": 0.4, "In": 1.12, "Te": 0.6, "Se": -0.63}, "charges_of_unlike_sites_e": {"Se1": -0.56, "Se2": -0.7}, "mean_basin_volumes_Å3": {"Ag": 19.7, "In": 18.3, "Te": 24.1, "Se": 26.1}}, "structure": {"cell": {"a": 5.701, "c": 11.447}, "sites": [["Ag", "2a", 0, 0, 0], ["Ag", "2c", 0, 0.5, 0.25], ["In", "2b", 0, 0, 0.5], ["Te", "2d", 0, 0.5, 0.75], ["Se", "4e", 0, 0, 0.2557], ["Se", "4f", 0, 0.5, 0.5031]], "relaxed_in": "r²SCAN", "starting_structure": "a calculated one from the Alexandria database"}, "ground_state": {"method": "r²SCAN", "program": "our DFT code", "energy_above_hull_meV_per_atom": 65, "magnetic_order": "none"}, "run_times": {"this_property": ["Our DFT code, r²SCAN single point with Bader charges (8 atoms, 432 k-points): 35 s on 4 vCPUs (Intel Xeon)."]}}